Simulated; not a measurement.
{"formula": "SrSc2In9", "space_group": "P4/mmm", "property": "electric field gradients and quadrupole couplings", "method": {"name": "r²SCAN", "program": "dft", "known_error": "In our tests on 74 crystals, 83 quadrupole couplings of various elements lay typically 10% from the measured ones, and within 25% four times in five, though small ones can be far off."}, "notes": ["The gradients are for atoms at rest. Vzz is the tensor's principal value of largest size. A coupling is the size of eQVzz/h, for the isotope's tabulated quadrupole moment Q (Stone, IAEA, INDC(NDS)-0833, 2021). A site's number counts its element's sites in the structure's order.", "Spin–orbit coupling is left out, which can move the gradients at and beside In. In our tests it moved some heavy elements' by next to nothing, and Bi's in Bi₂Se₃ by over half."], "caution": "Some of these results are doubtful; see the notes after them.", "structure": {"cell": {"a": 4.602, "c": 13.809}, "sites": [["Sr", "1a", 0, 0, 0], ["Sc", "2g", 0, 0, 0.3446], ["In", "1c", 0.5, 0.5, 0], ["In", "2e", 0, 0.5, 0.5], ["In", "2h", 0.5, 0.5, 0.3381], ["In", "4i", 0, 0.5, 0.1813]], "relaxed_in": "r²SCAN", "starting_structure": "a guess, made by putting other elements into a known structure and scaling its cell"}, "values": {"sites": {"Sr": {"Vzz_1e21_V_per_m2": 2.38, "asymmetry": 0.0, "isotope": "87Sr", "quadrupole_coupling_size_MHz": 17.6, "highest_NQR_line_MHz": 2.93}, "Sc": {"Vzz_1e21_V_per_m2": -0.78, "asymmetry": 0.0, "isotope": "45Sc", "quadrupole_coupling_size_MHz": 4.13, "highest_NQR_line_MHz": 0.885}, "In1": {"Vzz_1e21_V_per_m2": 6.9, "asymmetry": 0.0, "Vzz_axis": "along c", "isotope": "115In", "quadrupole_coupling_size_MHz": 129, "highest_NQR_line_MHz": 21.5}, "In2": {"Vzz_1e21_V_per_m2": 11.8, "asymmetry": 0.17, "Vzz_axis": "at right angles to c", "isotope": "115In", "quadrupole_coupling_size_MHz": 220, "highest_NQR_line_MHz": 36.5}, "In3": {"Vzz_1e21_V_per_m2": 9.02, "asymmetry": 0.0, "Vzz_axis": "along c", "isotope": "115In", "quadrupole_coupling_size_MHz": 168, "highest_NQR_line_MHz": 28.1}, "In4": {"Vzz_1e21_V_per_m2": 8.64, "asymmetry": 0.19, "Vzz_axis": "at right angles to c", "isotope": "115In", "quadrupole_coupling_size_MHz": 161, "highest_NQR_line_MHz": 26.8}}}, "ground_state": {"method": "r²SCAN", "program": "dft", "energy_above_hull_meV_per_atom": 43, "magnetic_order": "none"}, "notes_on_the_results": {"notes": ["By Löwdin's projections, In2's p orbital along the axis of Vzz holds 0.58 electrons, and the two across it 0.77 each on average; In3's p orbital along the axis of Vzz holds 0.59 electrons, and the two across it 0.76 each on average; In4's p orbital along the axis of Vzz holds 0.56 electrons, and the two across it 0.71 each on average. These counts move charge from anions to cations, so they compare only between sites with like neighbours, and to about 0.03 electron. In our tests an imbalance of under 0.2 electron followed the gradient poorly.", "At Sr and Sc, a coarser mesh of k-points may change the gradient by up to a quarter, or by 0.04 × 10²¹ V/m² where it is small."]}, "run_times": {"this_property": ["r²SCAN single point with electric field gradients (12 atoms, 726 k-points): 12 s on 16 vCPUs (AMD EPYC).", "r²SCAN single point with electric field gradients (12 atoms, 324 k-points): 25 s on 4 vCPUs (AMD EPYC).", "r²SCAN single point (12 atoms, 324 k-points): 41 s on 4 vCPUs (AMD EPYC).", "Together these used 7.6 vCPU-minutes."]}}